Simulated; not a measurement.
{"fragment": "Al(iPr-amd)Cl2", "formula": "AlC8H17N2Cl2", "abbreviations": {"iPr-amd": "N,N'-diisopropylacetamidinate, C8H17N2"}, "face": "θ-CuAl₂(001)", "about": "Part of a network of reactions for the thermal atomic layer deposition of CuAl2 on itself. The slab was cut from the crystal at rev-vdW-DF2's lattice (a = 6.044, c = 4.870 Å), and is 7.1 Å thick, with its lowest 55% of atoms held and Al outermost. In rev-vdW-DF2 it had the lowest surface energy of 29 endings of 9 low-index faces that aren't polar, each in its smallest cell, at chemical potentials midway between those of the film's equilibria with its two neighbouring solids. In rev-vdW-DF2's tests of this slab with Cl, CO and an adatom, a finer k-mesh than the energies' moved an energy of adsorption by up to 0.07 eV (5.8%), a wider cell (where the site was the same) by 0.02 eV (1.8%), and more held layers by 0.10 eV (8.0%), where the percentages are of those energies' mean size. The film is taken to be this form of the crystal, though it may grow in another, or be amorphous.", "method": "Plane-wave PAW DFT. rev-vdW-DF2 made the structures and vibrations, from starts that learned potentials proposed, and r²SCAN+rVV10, optB88-vdW and RPBE are single points on those structures. optB88-vdW is close kin to rev-vdW-DF2, so their agreement shows little, and RPBE has no dispersion, so it binds large fragments too weakly. A star marks what is adsorbed. Each fragment is alone in its cell on a clean face, where a film that grows is crowded and rough. Energies are electronic, with no zero-point energy unless they say so. The slab is Al80Cu30, with its lowest 60 atoms held, in a cell of 1.83 nm² by 25 Å, with a dipole correction. Its k-mesh is 2×2 shifted for structures and 3×3 for energies, which are extrapolated from a Gaussian smearing of 0.2 eV. Each energy had a search for lower electronic states. rev-vdW-DF2's also tested for a magnet, and the other methods have spin only where it found one. Free molecules and solids were relaxed in rev-vdW-DF2 too, in cells and meshes of their own, and each method has one cutoff for them and the slab. Atoms count as bonded within 1.22 times the sum of their covalent radii plus 0.1 Å, and hollows of different stacking aren't told apart. Wavenumbers are with the slab held still, so by the reduced mass the stretch of a bond to one of its atoms is too low, by up to about half where that atom is much the lighter.", "search": "The learned potential PET-MAD relaxed 112 starts, which were made by docking it at random sites. It then tried 96 changes to the lowest. Another learned potential relaxed 144 more starts. DFT relaxed 4 of the proposed structures.", "known_errors": ["Against 9 binding energies of H, O and small molecules on Ru, Rh and Ir, derived from measurements, the mean absolute error was 0.33 eV (29% of the mean size) in rev-vdW-DF2, 0.49 (43%) in r²SCAN+rVV10, 0.33 (29%) in optB88-vdW and 0.29 (25%) in RPBE. In rev-vdW-DF2, all of them were too strong. RPBE's error is mostly that of NH₃ and two alkanes, which it binds too weakly or not at all. In rev-vdW-DF2, 7 differences between them of over 0.2 eV (0.61 on average) were 25% off, and 100% had the right sign. So rev-vdW-DF2 missed our pass mark (0.2 eV and 25%, with differences under 50% off and 85% right in sign). Trends between faces are barely tested. No measured case had a halogen, a precursor or a large ligand, or was on Mo or a compound.", "In all 26 whole reactions that were checked against tabulated enthalpies (of metal halides, carbonyls and RuO₄), all four methods put the way from the gaseous precursor to the film too far uphill, by a mean 1.6 to 1.9 eV a molecule (47% to 57% of the mean size). Their spread doesn't show this error, and how it's shared among the steps is unknown.", "A random 75 early fragments were searched again, about three times as hard and from another seed. In rev-vdW-DF2 that found a state over 0.1 eV lower (3% of a mean formation energy) in 6 of them, by at most 0.8 eV. The larger ones among them had had about 50 to 65 starts on PET-MAD, where later ones have 112."], "first_starts_that_became_something_else_on_PET-MAD": {"Al(iPr-amd)Cl* + Cl*": 26}, "adsorption_energy_eV": {"reaction": "Al(iPr-amd)Cl2(g) → Al(iPr-amd)Cl2*", "rev-vdW-DF2": -1.3, "r²SCAN+rVV10": -1.48, "optB88-vdW": -1.38, "RPBE": 1.07, "range": "2.55 eV, 195% of their mean size (0.18 eV without RPBE)", "signs": "differ, but only by RPBE's"}, "formation_energy_eV": {"reaction": "Al(solid) + 8 CH4(g) + 2 NH3(g) + 2 HCl(g) → Al(iPr-amd)Cl2* + 11.5 H2(g)", "rev-vdW-DF2": 1.72, "r²SCAN+rVV10": 2.29, "optB88-vdW": 1.26, "RPBE": 6.03, "range": "4.77 eV, 169% of their mean size (1.03 eV without RPBE)", "signs": "agree"}, "desorption": {"about": "Whole, by detailed balance with an ideal gas, assuming that every collision sticks with no barrier, on 15 sites a nm². It may react sooner. The adsorbate's atoms vibrate harmonically on a rigid slab, with imaginary modes and those under 50 cm⁻¹ raised to that, which understates the entropy of what is loosely bound.", "°C": [200, 300, 400], "rev-vdW-DF2_zero_point_change_on_adsorbing_eV": -0.01, "free_energy_of_adsorption_at_10_Pa_eV": {"rev-vdW-DF2": [0.41, 0.76, 1.12], "r²SCAN+rVV10": [0.23, 0.58, 0.94], "optB88-vdW": [0.33, 0.68, 1.04]}, "log10_rate_constant_per_s": {"rev-vdW-DF2": [8.1, 10.4, 12.0], "r²SCAN+rVV10": [6.1, 8.8, 10.6], "optB88-vdW": [7.2, 9.7, 11.4], "range": [2.0, 1.6, 1.4]}, "unbound_at_this_structure_or_too_weakly_bound_for_a_rate_in": ["RPBE"]}, "in_rev-vdW-DF2": {"bonded": "Al to 4 Al and 1 Cu; C to 1 Al; N to 1 Al (×2); Cl to 1 Al (×2)", "bonds_to_the_slab_Å": {"Al1–Cu(s)": [2.55], "Al1–Al(s)": [2.81, 2.81, 3.02, 3.05], "C6–Al(s)": [2.22], "N7–Al(s)": [1.94], "N18–Al(s)": [2.01], "Cl29–Al(s)": [2.44], "Cl30–Al(s)": [2.44]}, "own_bonds_Å": {"Al1–C6": 2.54, "C2–C6": 1.52, "Al1–N7": 2.0, "C6–N7": 1.53, "N7–C8": 1.51, "C8–C10": 1.53, "C8–C14": 1.53, "Al1–N18": 1.98, "C6–N18": 1.51, "N18–C19": 1.51, "C19–C21": 1.53, "C19–C25": 1.53, "Al1–Cl29": 2.35, "Al1–Cl30": 2.35}, "bader_charge_e": -1.92, "bader_charges_e": {"Al1": 2.2, "C2": 0.01, "C6": -0.04, "N7": -1.5, "C8": 0.32, "C10": 0.01, "C14": 0.02, "N18": -1.48, "C19": 0.31, "C21": 0.01, "C25": 0.02, "Cl29": -0.87, "Cl30": -0.87}, "work_function_eV": {"clean": 4.06, "with_it": 3.61}, "d_band_centre_of_the_bonded_atoms_when_clean_eV": -3.83, "largest_move_of_a_slab_atom_Å": 0.47, "wavenumbers_cm-1": "66 73 80 87 108 126 142 148 150 154 168 186 195 197 206 226 230 231 248 257 274 292 293 321 331 352 394 402 415 421 436 491 571 631 682 718 733 832 841 893 901 919 922 926 956 1028 1069 1081 1100 1105 1110 1125 1144 1158 1295 1299 1341 1343 1350 1354 1363 1366 1372 1415 1416 1425 1427 1435 1442 1450 1452 1456 1461 2900 2907 2926 2931 2933 2947 2950 2988 2996 2996 3006 3008 3015 3018 3027 3031 3040", "poses_and_their_eV_above_it_on_the_structures_mesh": [["Al to 4 Al and 1 Cu; C to 1 Al; N to 1 Al (×2); Cl to 1 Al (×2)", 0.0], ["Al to 4 Al and 1 Cu; C to 1 Al; N to 1 Al (×2); Cl to 1 Al (×2)", 0.12], ["C to 1 Al; N to 1 Al (×2); Cl to 1 Al", 0.23], ["Al to 4 Al and 1 Cu; C to 1 Al; N to 1 Al (×2); Cl to 1 Al (×2)", 0.24]], "structure_Å": "Al1 0.00 0.00 1.78; C2 -2.16 3.05 2.82; H3 -1.80 4.06 2.61; H4 -2.01 2.84 3.90; H5 -3.25 3.07 2.64; C6 -1.48 2.06 1.89; N7 0.04 1.99 1.98; C8 0.88 2.61 3.07; H9 1.90 2.32 2.76; C10 0.88 4.14 3.13; H11 1.74 4.48 3.73; H12 1.00 4.58 2.13; H13 -0.03 4.56 3.59; C14 0.66 2.04 4.47; H15 1.48 2.37 5.12; H16 0.66 0.94 4.48; H17 -0.28 2.39 4.92; N18 -1.87 0.60 2.02; C19 -2.79 0.06 3.09; H20 -2.92 -0.99 2.76; C21 -4.19 0.68 3.15; H22 -4.89 -0.06 3.57; H23 -4.56 0.95 2.15; H24 -4.23 1.57 3.79; C25 -2.18 0.01 4.49; H26 -1.20 -0.47 4.51; H27 -2.10 1.01 4.94; H28 -2.85 -0.58 5.14; Cl29 -0.42 -2.20 2.50; Cl30 2.20 -0.37 2.51; Cu(s) 0.16 -0.15 -0.76; Al(s) 2.56 -0.05 0.12; Al(s) 0.20 -2.54 0.16; Al(s) 0.53 2.20 0.12; Al(s) -2.32 -0.14 0.20; Al(s) -2.26 2.84 -0.03"}, "run_times": ["a search for a fragment's poses with the learned potential PET-MAD (140 atoms): 1,162 s on 16 vCPUs (Intel Xeon).", "relaxations with a learned potential, and not DFT (140 atoms): 28 s on one shared H100.", "rev-vdW-DF2 relaxation of a slab, 5 runs (110 to 140 atoms): 31 to 178 s each on 16 vCPUs (AMD EPYC).", "rev-vdW-DF2 single point on a slab, with a search for lower electronic states, 3 runs (110 to 140 atoms): 31 to 241 s each on 16 vCPUs (AMD EPYC).", "r²SCAN+rVV10 single point on a slab, with a search for lower electronic states, 2 runs (110 to 140 atoms): 165 to 320 s each on 16 vCPUs (AMD EPYC, Intel Xeon).", "optB88-vdW single point on a slab, with a search for lower electronic states, 2 runs (110 to 140 atoms): 66 to 149 s each on 16 vCPUs (AMD EPYC, Intel Xeon).", "RPBE single point on a slab, with a search for lower electronic states, 2 runs (110 to 140 atoms): 41 to 121 s each on 16 vCPUs (AMD EPYC).", "rev-vdW-DF2 force constants of an adsorbate by finite differences in the DFT code, 5 runs (140 atoms): 768 to 2,506 s each on 16 vCPUs (AMD EPYC, Intel Xeon)."]}